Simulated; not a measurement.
{"title": "H₂O breaking the last Ge–Ge back bond of (*Ge)Ge(OH)₃, on Si₀.₅Ge₀.₅(100)-(2×1), with one H on each dimer atom (after 2 H₂O)", "sort": "cleavage of the last back bond", "process": "chemical etching, by neutral molecules or atoms in a vacuum, with no ions, light or solvent", "equation": "(*Ge)Ge(OH)₃ + H₂O(g) → *GeH + Ge(OH)₄(g)", "notation": "A star marks an atom that is bound to the rest of the solid, a dot a dangling bond, and (g) one molecule or atom in the gas.", "surface": "Si₀.₅Ge₀.₅(100)-(2×1), with one H on each dimer atom. On the reacting Ge atom, OH took the place of H. The surface had already been through (*Ge)₂(*SiH)Ge(OH) + H₂O(g) → (*Ge)₂Ge(OH)₂ + *SiH₂. Then came (*Ge)₂Ge(OH)₂ + H₂O(g) → (*Ge)Ge(OH)₃ + *GeH. Each earlier step gave the lowest such product that a search found, whatever its barrier.", "molecules": ["H₂O, water"], "series": [{"series": "A molecule breaks one of a surface atom's bonds (the etchant: H₂O; the surface: Si₀.₅Ge₀.₅(100)-(2×1), with one H on each dimer atom; the site: 1; the bond: to *Ge (a back bond); the atom's end groups: (OH)₃; the atom's bonds to the solid: 1; the earlier steps: 2 × H₂O)", "what_changes": "the proton's relay", "here": "none"}, {"series": "A molecule breaks one of a surface atom's bonds (the etchant: H₂O; the proton's relay: none; the atom's end groups: (OH)₃; the atom's bonds to the solid: 1; the earlier steps: 2 × H₂O; the kind of bond: one to the solid)", "what_changes": "the surface and its site", "here": "Si₀.₅Ge₀.₅(100)-(2×1), with one H on each dimer atom; site 1; (*Ge)Ge(OH)₃; bond to *Ge (a back bond)"}, {"series": "A molecule breaks one of a surface atom's bonds (the etchant: H₂O; the proton's relay: none; the surface: Si₀.₅Ge₀.₅(100)-(2×1), with one H on each dimer atom; the site: 1; the atom's end groups at first: (OH); the kind of bond: one to the solid; the earlier steps' gas: H₂O)", "what_changes": "the number of earlier steps on that atom, and where an atom has unlike bonds the one that breaks", "here": "2, (*Ge)Ge(OH)₃, bond to *Ge (a back bond)"}], "method": {"slab": "The slab was cut from the bulk crystal, with 7 atomic layers and an H-capped back. The lowest 2 layers and their H are held. For this record DFT relaxed all but the 32 held atoms of the slab's 87 (Ge₂₈Si₂₈H₂₈O₃), in a periodic cell of 11.07 by 11.07 Å at 90° (1.22 nm²) that is 27.5 Å high.", "dft": "Plane-wave PAW DFT, with a cutoff of 540 eV (around which the plane waves fade out), a 2×2 mesh of k-points shifted from Γ by 0.5 and 0.5 of a step, Gaussian smearing of 0.01 eV and a dipole correction. Each gas is one molecule in a box, at the same cutoff. Structures were converged on r²SCAN+rVV10's own forces, to 0.03 eV/Å unless a doubt says otherwise, by our optimiser, in which a learned potential only chooses the next point. Each energy is then a single point with a search for lower electronic states, magnetic ones included. The values in HSE06-D3(BJ), rev-vdW-DF2, RPBE and ωB97M-V are such single points on r²SCAN+rVV10's structures, and not those methods' own minima or saddles. RPBE has no dispersion term, so can put a state that dispersion binds, as it does a large adsorbed molecule, far too high.", "search": "Paths were searched with the potential PET-MAD (PET-MAD-S 1.6, learned from r²SCAN without spin), with D3(BJ) added. From 1 choice of reacting atoms it relaxed 147 poses with the bonds half made, tried to climb from 24 of them to saddles, and drove the bonds from 10 other starts, and found 13 paths, repeats included. 7 of the lowest paths were then tried in DFT. The record gives one that runs downhill from the gas if there is one, and otherwise the lowest, preferring those without side reactions. Each saddle has a negative curvature in DFT, and was followed down on both sides. A lower path, or another reaction altogether, may exist. Any barrier between the gas and the path's start wasn't searched for in DFT. Beside those counts, a second search from 40 new starts, with another learned potential, offered DFT two further paths. The lowest product was also sought by a second search, from new starts.", "clusters": "A value “on a cluster” is the slab's in ωB97M-V, plus the named method's less ωB97M-V's on H14Ge4O4Si, which is cut from each structure around the reacting atoms, with H on its 8 cut bonds. A gas is its own cluster. Those runs are the DFT code's, all-electron and scalar-relativistic, with the functionals in x2c-TZVPPall with added diffuse functions, and with no counterpoise correction. CCSD(T) is on restricted Hartree–Fock orbitals, with a frozen core and frozen natural orbitals, in x2c-TZVPPall, and MP2 adds the step to x2c-QZVPPall with diffuse functions, without extrapolating. Whatever the cluster leaves out, such as most of a molecule's binding by dispersion, stays the hybrid's. As a test of the cut, the change from r²SCAN+rVV10 to ωB97M-V in the barrier differs by 0.10 eV between cluster and slab, or 6% of that value.", "zero_point_terms": "They are harmonic, from the vibrations of 15 atoms at and around the reacting bonds, with all the others held.", "warnings": "The optimiser's points go through the program's interface for dynamics, which can warn of a trajectory's energy whenever the search jumps to an unrelated structure. A real change of electronic state at a given structure shows against its single point, and is then listed as a doubt."}, "known_errors": ["Where 17 saddles from the same search were set against experiments, mostly for small molecules on silicon and metals, r²SCAN+rVV10's energy from the gas was off by 0.38 eV on average (70% of their mean size), and too low in 16. Against seven measured activation energies of eliminations from silanes, halodisilanes and germanes in the gas, r²SCAN+rVV10 with zero-point terms was off by 0.18 eV on average (8%), and missed our mark on the changes between like reactions (0.28 eV off, or about 100% of their mean size). On those molecules ωB97M-V (7%) and CCSD(T) (5%) met our marks. The highest step of one atom's removal didn't predict the measured activation energies of eight whole etches of Si and SiO₂, and missed our mark. Three of those, all by halogens or their atoms, had a stage for which no path to a stable product was found, and the other five were off by 0.8 eV on average (about 80%).", "In a random 44 steps with a whole barrier, a harder search from another seed moved that by a mean 0.04 eV (3%), and lowered no highest saddle by over 0.05 eV, but in two it found only a barrier 0.3 or 0.5 eV (5 or 48%) higher. Of eight with a partial or stray path, it lowered one by 1.05 eV (75% of those barriers' mean). Of 11 with no barrier, it gave a saddle in one. ", "Energies are electronic ones, extrapolated to no smearing, with no zero-point, thermal or entropy terms and no spin–orbit coupling. They hold for this slab and coverage, and the slab's size wasn't varied for this case.", "A surface that earlier steps prepared may not be in its lowest form. ", "The earlier steps leave the group in a pit, where its neighbours' new atoms can press on it, and its leaving relieves that strain. "], "doubts": ["The alloy is one random arrangement, with each layer half Ge and every dimer Si–Ge, whereas Ge gathers at a real face."], "reacting_bonds": {"mechanism_searched": "The reacting Ge atom gains OH, and the Ge atom from which it parts gains H.", "site_and_mechanism": "directly", "bonds_to_form": ["Ge52–O88", "Ge44–H89"], "bonds_to_break": ["O88–H89", "Ge52–Ge44"]}, "outcome": "One saddle was found on the path.", "values": [{"quantity": "barrier", "definition": "The energy of the saddle less that of the adsorbed complex. The path itself starts 0.14 eV above the latter, and no barrier between those two was calculated.", "eV": {"r²SCAN+rVV10": 1.63, "CCSD(T) on a cluster": 1.91, "HSE06-D3(BJ)": 1.65, "rev-vdW-DF2": 1.6, "RPBE": 1.57, "ωB97M-V": 1.86}, "agreement": "The slab's 4 methods with dispersion span 0.26 eV, or 16% of r²SCAN+rVV10's value.", "zero_point_term_to_add_eV": {"r²SCAN+rVV10": -0.01}}, {"quantity": "saddle's energy from the gas", "definition": "The energy of the saddle less that of the reactants apart. It's negative where the saddle lies below the gas's level.", "eV": {"r²SCAN+rVV10": 1.14, "CCSD(T) on a cluster": 1.48, "HSE06-D3(BJ)": 1.21, "rev-vdW-DF2": 1.16, "RPBE": 1.39, "ωB97M-V": 1.42}, "agreement": "The slab's 4 methods with dispersion agree on the sign, and span 0.28 eV, or 25% of r²SCAN+rVV10's value. RPBE, without dispersion, has the same sign as r²SCAN+rVV10.", "zero_point_term_to_add_eV": {"r²SCAN+rVV10": 0.1}}, {"quantity": "reverse barrier", "definition": "The energy of the saddle less that of the path's end.", "eV": {"r²SCAN+rVV10": 1.41, "CCSD(T) on a cluster": 1.78, "HSE06-D3(BJ)": 1.38, "rev-vdW-DF2": 1.28, "RPBE": 1.47, "ωB97M-V": 1.71}, "agreement": "The slab's 4 methods with dispersion span 0.43 eV, or 30% of r²SCAN+rVV10's value.", "zero_point_term_to_add_eV": {"r²SCAN+rVV10": 0.1}}, {"quantity": "adsorption energy", "definition": "The energy of the adsorbed complex less that of the reactants apart. It's negative where the gas binds, before it reacts. Only places near the reacting sites were searched.", "eV": {"r²SCAN+rVV10": -0.48, "CCSD(T) on a cluster": -0.43, "HSE06-D3(BJ)": -0.44, "rev-vdW-DF2": -0.43, "RPBE": -0.18, "ωB97M-V": -0.44}, "agreement": "The slab's 4 methods with dispersion agree on the sign, and span 0.05 eV, or 10% of r²SCAN+rVV10's value. RPBE, without dispersion, has the same sign as r²SCAN+rVV10.", "zero_point_term_to_add_eV": {"r²SCAN+rVV10": 0.1}}, {"quantity": "reaction energy", "definition": "The energy of the products apart less that of the reactants apart. It's negative where the step releases energy. The surface after was relaxed from this path's end, and may not be in its lowest form.", "eV": {"r²SCAN+rVV10": 0.24, "CCSD(T) on a cluster": 0.22, "HSE06-D3(BJ)": 0.39, "rev-vdW-DF2": 0.33, "RPBE": -0.36, "ωB97M-V": 0.26}, "agreement": "The slab's 4 methods with dispersion agree on the sign, and span 0.15 eV, or 63% of r²SCAN+rVV10's value. RPBE, without dispersion, has the opposite sign to r²SCAN+rVV10.", "zero_point_term_to_add_eV": {"r²SCAN+rVV10": -0.03}}, {"quantity": "reaction energy before anything leaves", "definition": "The energy of the path's end less that of the reactants apart.", "eV": {"r²SCAN+rVV10": -0.27, "CCSD(T) on a cluster": -0.3, "HSE06-D3(BJ)": -0.17, "rev-vdW-DF2": -0.12, "RPBE": -0.08, "ωB97M-V": -0.29}, "agreement": "The slab's 4 methods with dispersion agree on the sign, and span 0.17 eV, or 63% of r²SCAN+rVV10's value. RPBE, without dispersion, has the same sign as r²SCAN+rVV10.", "zero_point_term_to_add_eV": {"r²SCAN+rVV10": 0.0}}, {"quantity": "desorption energy of what leaves", "definition": "The energy of the products apart less that of the path's end. It includes the surface's relaxation afterwards, and no barrier to it was searched for.", "eV": {"r²SCAN+rVV10": 0.51, "CCSD(T) on a cluster": 0.52, "HSE06-D3(BJ)": 0.56, "rev-vdW-DF2": 0.45, "RPBE": -0.29, "ωB97M-V": 0.55}, "agreement": "The slab's 4 methods with dispersion agree on the sign, and span 0.11 eV, or 22% of r²SCAN+rVV10's value. RPBE, without dispersion, has the opposite sign to r²SCAN+rVV10.", "zero_point_term_to_add_eV": {"r²SCAN+rVV10": -0.03}}], "rate_constants": {"about": "log₁₀ of rates in s⁻¹ over one saddle at one site, by harmonic transition-state theory. Each takes its method's energies, and r²SCAN+rVV10's quantum vibrations of the atoms that the zero-point terms cover, with those under 50 cm⁻¹ raised to that. The spread is that of the methods with dispersion. It isn't the whole error, since tunnelling, other paths, anharmonic motion and the other atoms' entropy are left out. None is given where a barrier is too low for the theory, or from a molecule that the method binds by under 3kT. They haven't been checked against measurements, and aren't rates of growth or etching.", "tables": [{"of": "From the gas over the saddle. It's for a free site and an ideal gas at 1 Torr, and holds while adsorbed molecules mostly desorb again. None is given where they would mostly fill the site.", "rates": [{"celsius": 25, "log10_per_second": {"r²SCAN+rVV10": -18.7, "CCSD(T) on a cluster": -24.4, "HSE06-D3(BJ)": -19.9, "rev-vdW-DF2": -19.0, "RPBE": -22.8, "ωB97M-V": -23.4}, "spread_in_decades": 5.7}, {"celsius": 250, "log10_per_second": {"r²SCAN+rVV10": -10.0, "CCSD(T) on a cluster": -13.3, "HSE06-D3(BJ)": -10.7, "rev-vdW-DF2": -10.2, "RPBE": -12.4, "ωB97M-V": -12.7}, "spread_in_decades": 3.3}, {"celsius": 600, "log10_per_second": {"r²SCAN+rVV10": -5.3, "CCSD(T) on a cluster": -7.3, "HSE06-D3(BJ)": -5.7, "rev-vdW-DF2": -5.4, "RPBE": -6.7, "ωB97M-V": -6.9}, "spread_in_decades": 2.0}]}, {"of": "From the adsorbed complex over the saddle. The molecule can desorb instead, so this doesn't rank gases by how readily they react.", "rates": [{"celsius": 25, "log10_per_second": {"r²SCAN+rVV10": -15.5, "CCSD(T) on a cluster": -20.4, "HSE06-D3(BJ)": -16.0, "rev-vdW-DF2": -15.0, "RPBE": -14.6, "ωB97M-V": -19.6}, "spread_in_decades": 5.4}, {"celsius": 250, "log10_per_second": {"r²SCAN+rVV10": -3.9, "CCSD(T) on a cluster": -6.7, "HSE06-D3(BJ)": -4.2, "rev-vdW-DF2": -3.6, "RPBE": null, "ωB97M-V": -6.2}, "spread_in_decades": 3.1}, {"celsius": 600, "log10_per_second": {"r²SCAN+rVV10": 2.2, "CCSD(T) on a cluster": 0.6, "HSE06-D3(BJ)": 2.1, "rev-vdW-DF2": 2.4, "RPBE": null, "ωB97M-V": 0.8}, "spread_in_decades": 1.8}]}, {"of": "Backwards from the path's end over the saddle. The molecule can desorb instead, so this doesn't rank gases by how readily they react.", "rates": [{"celsius": 25, "log10_per_second": {"r²SCAN+rVV10": -13.7, "CCSD(T) on a cluster": -20.0, "HSE06-D3(BJ)": -13.1, "rev-vdW-DF2": -11.5, "RPBE": null, "ωB97M-V": -18.8}, "spread_in_decades": 8.5}, {"celsius": 250, "log10_per_second": {"r²SCAN+rVV10": -2.9, "CCSD(T) on a cluster": -6.4, "HSE06-D3(BJ)": -2.5, "rev-vdW-DF2": -1.6, "RPBE": null, "ωB97M-V": -5.7}, "spread_in_decades": 4.8}, {"celsius": 600, "log10_per_second": {"r²SCAN+rVV10": 2.9, "CCSD(T) on a cluster": 0.7, "HSE06-D3(BJ)": 3.1, "rev-vdW-DF2": 3.6, "RPBE": null, "ωB97M-V": 1.2}, "spread_in_decades": 2.9}]}]}, "notes": ["Where two minima follow each other on the path, the saddle between them wasn't located. They can differ in conformation or in bonding.", "O88–H89 parted between intermediate 1 and the path's end, along a rough scan that rose by 0.01 eV at most and stayed below the highest saddle.", "A separate search over sites and conformers found no product of this equation alone that lies more than 0.05 eV below this path's."], "states": {"about": "All of these are r²SCAN+rVV10's, unless a key names another method. An atom's number is its place in the cell, and a bonded neighbour is any atom within about 1.3 times the sum of the covalent radii, which at a saddle can be a mere contact. Energies count from the surface before the step, with any arriving gas far away. An imaginary wavenumber is from DFT's curvature along a direction that the optimiser's model gave, so its size is a lower limit. Stiff vibrations are the harmonic ones above 1300 cm⁻¹, of the atoms around the reacting bonds alone. Bader's charges are left out where their basins were doubtful, and on a slab with covalent bonds between like atoms, where their signs can mislead. Löwdin's are on another scale, and are too positive by the electrons that their orbitals miss, as their mean shows. A slab's gap and edges are those of the whole thin slab at its k-points, surface states and underside included, so they aren't the material's own. Those points omit Γ, so they can overstate even the slab's gap, and serve only to compare states. Where a molecule has no bound empty level, its LUMO is a state of its box. The dipole is the whole cell's, and is positive where its positive end is on top.", "in_order": [{"state": "the surface before the step", "is": "a minimum", "lengths_Å": {"Ge52–Ge44": 2.44}, "stiff_vibrations_per_cm": [2151, 3756, 3764, 3817], "bonded_neighbours_Å": {"Ge44": "Si51 2.39, Ge52 2.44, Ge39 2.45, Ge36 2.46", "Ge52": "O80 1.78, O85 1.79, O82 1.79, Ge44 2.44"}, "loewdin_charges_e": {"Ge44": -0.08, "Ge52": 1.26, "mean of all atoms": 0.03}, "gap_eV": {"r²SCAN+rVV10": 1.8, "HSE06-D3(BJ)": 2.2}, "band_edges_from_the_vacuum_eV": {"r²SCAN+rVV10": {"highest_filled": -5.28, "lowest_empty": -3.48}, "HSE06-D3(BJ)": {"highest_filled": -5.51, "lowest_empty": -3.31}}, "dipole_e_Å": -0.12}, {"state": "the arriving gas", "is": "a molecule of H₂O", "lengths_Å": {"O88–H89": 0.96}, "stiff_vibrations_per_cm": [1642, 3811, 3913], "bonded_neighbours_Å": {"O88": "H89 0.96, H90 0.96", "H89": "O88 0.96"}, "loewdin_charges_e": {"O88": -0.73, "H89": 0.43, "mean of all atoms": 0.04}, "homo_lumo_gap_eV": {"r²SCAN+rVV10": 7.22, "HSE06-D3(BJ)": 7.97}}, {"state": "the adsorbed complex", "is": "a minimum off the path, the lowest that was found with the gas whole, which may lie at another site", "energy_eV": -0.48, "lengths_Å": {"O88–H89": 0.96, "O88–H81": 1.84, "H90–O82": 1.94}, "stiff_vibrations_per_cm": [1624, 2160, 3481, 3605, 3721, 3816, 3859], "bonded_neighbours_Å": {"H81": "O80 0.98", "O82": "H84 0.97, Ge52 1.81", "O88": "H89 0.96, H90 0.97", "H89": "O88 0.96", "H90": "O88 0.97"}, "loewdin_charges_e": {"H81": 0.4, "O82": -0.73, "O88": -0.71, "H89": 0.42, "H90": 0.4, "mean of all atoms": 0.03}, "gap_eV": {"r²SCAN+rVV10": 1.8, "HSE06-D3(BJ)": 2.2}, "dipole_e_Å": -0.16}, {"state": "the path's start", "is": "a minimum", "energy_eV": -0.35, "lengths_Å": {"Ge52–O88": 3.53, "Ge44–H89": 4.57, "O88–H89": 0.97, "Ge52–Ge44": 2.47}}, {"state": "the saddle", "is": "a saddle", "energy_eV": 1.14, "lengths_Å": {"Ge52–O88": 1.96, "Ge44–H89": 3.05, "O88–H89": 0.99, "Ge52–Ge44": 3.17}, "angles_deg": {"H89–O88–Ge52": 111, "Ge44–Ge52–O88": 84, "O88–H89–Ge44": 113, "Ge52–Ge44–H89": 47}, "imaginary_wavenumber_per_cm": 36, "stiff_vibrations_per_cm": [1547, 2126, 3183, 3346, 3698, 3709, 3840], "bonded_neighbours_Å": {"Ge44": "Si51 2.42, Ge36 2.49, Ge39 2.50", "Ge52": "O80 1.74, O85 1.75, O82 1.75, O88 1.96", "O88": "H90 0.99, H89 0.99, Ge52 1.96", "H89": "O88 0.99"}, "loewdin_charges_e": {"Ge44": -0.33, "Ge52": 1.56, "O88": -0.57, "H89": 0.41, "mean of all atoms": 0.03}, "gap_eV": {"r²SCAN+rVV10": 1.51, "HSE06-D3(BJ)": 1.89}, "dipole_e_Å": 0.03}, {"state": "intermediate 1", "is": "a minimum", "energy_eV": 1.12, "lengths_Å": {"Ge52–O88": 1.92, "Ge44–H89": 3.07, "O88–H89": 1.0, "Ge52–Ge44": 3.57}}, {"state": "the path's end", "is": "a minimum", "energy_eV": -0.27, "lengths_Å": {"Ge52–O88": 1.76, "Ge44–H89": 1.53, "O88–H89": 3.09, "Ge52–Ge44": 4.01}, "stiff_vibrations_per_cm": [2067, 2181, 3755, 3761, 3774, 3833], "bonded_neighbours_Å": {"Ge44": "H89 1.53, Si51 2.37, Ge36 2.43, Ge39 2.44", "Ge52": "O82 1.75, O85 1.75, O88 1.76, O80 1.76", "O88": "H90 0.97, Ge52 1.76", "H89": "Ge44 1.53"}, "loewdin_charges_e": {"Ge44": 0.09, "Ge52": 1.67, "O88": -0.74, "H89": -0.06, "mean of all atoms": 0.03}, "gap_eV": {"r²SCAN+rVV10": 1.81, "HSE06-D3(BJ)": 2.22}, "dipole_e_Å": 0.04}, {"state": "the surface after the step", "is": "a minimum", "lengths_Å": {"Ge44–H89": 1.53}, "stiff_vibrations_per_cm": [2065, 2163], "bonded_neighbours_Å": {"Ge44": "H89 1.53, Si51 2.37, Ge36 2.43, Ge39 2.45", "H89": "Ge44 1.53"}, "loewdin_charges_e": {"Ge44": 0.06, "H89": -0.03, "mean of all atoms": 0.03}, "gap_eV": {"r²SCAN+rVV10": 1.82, "HSE06-D3(BJ)": 2.23}, "band_edges_from_the_vacuum_eV": {"r²SCAN+rVV10": {"highest_filled": -5.09, "lowest_empty": -3.27}, "HSE06-D3(BJ)": {"highest_filled": -5.31, "lowest_empty": -3.08}}, "dipole_e_Å": 0.02}, {"state": "the leaving gas", "is": "a molecule of GeH₄O₄", "lengths_Å": {"Ge52–O88": 1.75}, "stiff_vibrations_per_cm": [3832, 3833, 3834, 3834], "bonded_neighbours_Å": {"Ge52": "O82 1.75, O85 1.75, O88 1.75, O80 1.75", "O88": "H90 0.96, Ge52 1.75"}, "loewdin_charges_e": {"Ge52": 1.7, "O88": -0.75, "mean of all atoms": 0.05}, "homo_lumo_gap_eV": {"r²SCAN+rVV10": 6.68, "HSE06-D3(BJ)": 7.63}}]}, "structures": {"about": "Positions in Å of the reacting groups and the atoms that hold them, with the vacuum along +z. The minima and saddles are r²SCAN+rVV10's. The slab is periodic in its plane, so two bonded atoms may be printed a cell apart.", "the path's start": "Ge36 5.58 2.85 12.48; Ge39 8.36 -0.01 12.67; Ge44 6.77 1.35 14.00; Si51 4.87 0.35 15.05; Ge52 7.61 2.14 16.19; O80 8.81 0.84 16.53; H81 8.85 0.64 17.47; O82 6.42 2.11 17.52; H84 5.77 1.39 17.45; O85 8.39 3.66 16.74; H87 7.90 3.95 17.52; O88 11.09 2.74 16.38; H89 10.62 1.89 16.42; H90 10.39 3.35 16.65", "the saddle": "Ge36 5.65 2.77 12.53; Ge39 8.26 0.02 12.69; Ge44 6.97 1.50 14.23; Si51 4.95 0.44 15.06; Ge52 8.08 1.32 17.19; O80 8.01 -0.36 16.72; H81 7.48 -0.47 15.92; O82 6.93 2.60 17.48; H84 6.54 2.91 16.65; O85 8.79 1.09 18.76; H87 8.71 1.88 19.31; O88 9.71 2.09 16.42; H89 9.52 2.52 15.55; H90 10.39 1.39 16.29", "the path's end": "Ge36 5.57 2.80 12.43; Ge39 8.33 -0.03 12.63; Ge44 6.78 1.33 13.94; Si51 4.94 0.42 15.13; Ge52 8.41 1.28 17.60; O80 8.28 -0.04 16.44; H81 8.13 -0.88 16.90; O82 7.01 2.32 17.71; H84 7.04 3.05 17.07; O85 8.59 0.48 19.14; H87 8.35 1.06 19.88; O88 9.75 2.31 17.10; H89 7.57 2.22 14.90; H90 10.49 1.77 16.80"}, "run_times": ["relaxations with the learned potential PET-MAD and D3(BJ), 2 runs (81 to 87 atoms): 84 to 538 s each on 8 vCPUs (AMD EPYC).", "r²SCAN+rVV10 relaxation, with the learned potential PET-MAD choosing the steps, 19 runs (81 to 90 atoms): 39 to 159 s each on 16 vCPUs (AMD EPYC, AMD EPYC 9755, Intel Xeon, Intel Xeon 6975P-C).", "r²SCAN+rVV10 single point, with a search for lower electronic states, 23 runs (81 to 90 atoms): 64 to 271 s each on 16 vCPUs (AMD EPYC, Intel Xeon).", "search for the lowest product with the learned potential PET-MAD and D3(BJ), 3 runs (84 to 90 atoms): 186 to 375 s each on 16 vCPUs (AMD EPYC).", "r²SCAN+rVV10 relaxation of a molecule in the DFT code, with the learned potential PET-MAD choosing the steps, 3 runs (3 to 9 atoms): 9 to 56 s each on 8 vCPUs (AMD EPYC, Intel Xeon).", "r²SCAN+rVV10 single point of a molecule in the DFT code, with a search for lower electronic states, 3 runs (3 to 9 atoms): 13 to 49 s each on 8 vCPUs (AMD EPYC, Intel Xeon).", "search for the step's paths with the learned potential PET-MAD and D3(BJ) (90 atoms): 5,677 s on 16 vCPUs (AMD EPYC).", "starts for a second search with the learned potential PET-MAD and D3(BJ) (90 atoms): 442 s on 8 vCPUs (AMD EPYC).", "searches for saddles and their ends with a learned potential, and not DFT (90 atoms): 76 s on one shared H100.", "single points on a second search's paths with the learned potential PET-MAD and D3(BJ) (90 atoms): 224 s on 4 vCPUs (AMD EPYC).", "r²SCAN+rVV10 search for saddles and their ends in the DFT code, with the learned potential PET-MAD choosing the steps (90 atoms): 1,954 s on 16 vCPUs (AMD EPYC).", "first guesses at the step's saddles with the learned potential PET-MAD and D3(BJ) (90 atoms): 396 s on 16 vCPUs (AMD EPYC).", "relaxations with a learned potential, and not DFT (81 atoms): 14 s on one shared H100.", "checks of the proposed structures with the learned potential PET-MAD and D3(BJ) (90 atoms): 67 s on 8 vCPUs (AMD EPYC).", "rev-vdW-DF2 single point of a molecule in the DFT code, with a search for lower electronic states, 2 runs (3 to 9 atoms): 9 to 23 s each on 8 vCPUs (AMD EPYC, Intel Xeon).", "RPBE single point of a molecule in the DFT code, with a search for lower electronic states, 2 runs (3 to 9 atoms): 6 to 22 s each on 8 vCPUs (AMD EPYC, Intel Xeon).", "HSE06-D3(BJ) single point of a molecule in the DFT code, with a search for lower electronic states, 2 runs (3 to 9 atoms): 11 to 52 s each on 8 vCPUs (AMD EPYC, Intel Xeon).", "ωB97M-V single point of a molecule in the DFT code, with a search for lower electronic states, 2 runs (3 to 9 atoms): 30 to 126 s each on 8 vCPUs (AMD EPYC, Intel Xeon).", "rev-vdW-DF2 single point, with a search for lower electronic states (87 atoms): 82 s on 16 vCPUs (AMD EPYC).", "RPBE single point, with a search for lower electronic states (87 atoms): 82 s on 16 vCPUs (AMD EPYC).", "HSE06-D3(BJ) single point, with a search for lower electronic states (87 atoms): 19 s on one H100.", "ωB97M-V single point, with a search for lower electronic states (87 atoms): 50 s on one H100.", "rev-vdW-DF2 single points on 4 structures in the DFT code, with a search for lower electronic states (90 atoms): 553 s on 16 vCPUs (Intel Xeon).", "RPBE single points on 4 structures in the DFT code, with a search for lower electronic states (90 atoms): 342 s on 16 vCPUs (Intel Xeon).", "HSE06-D3(BJ) single points on 4 structures in the DFT code, with a search for lower electronic states (90 atoms): 2,974 s on 16 vCPUs (AMD EPYC).", "ωB97M-V single points on 4 structures in the DFT code, with a search for lower electronic states (90 atoms): 10,290 s on 16 vCPUs (Intel Xeon).", "r²SCAN+rVV10 force constants by finite differences in the DFT code, 5 runs (81 to 90 atoms): 483 to 1,617 s each on 16 vCPUs (AMD EPYC, Intel Xeon).", "r²SCAN+rVV10 force constants by finite differences in the DFT code, 2 runs (3 to 9 atoms): 32 to 416 s each on 8 vCPUs (AMD EPYC, Intel Xeon).", "single points of a molecule or a capped cluster in HSE06-D3(BJ), ωB97M-V, r²SCAN+rVV10, in a triple-zeta basis, in the DFT code, 7 runs (3 to 23 atoms): 2 to 46 s each on 8 vCPUs (AMD EPYC, Intel Xeon).", "CCSD(T) of a molecule or a capped cluster in a triple-zeta basis, with MP2 in a quadruple-zeta one, in the DFT code, 4 runs (20 to 23 atoms): 82 to 269 s each on 32 vCPUs (AMD EPYC, AMD EPYC 9755, Intel Xeon).", "CCSD(T) of a molecule or a capped cluster in a triple-zeta basis, with MP2 in a quadruple-zeta one, in the DFT code, 2 runs (3 to 9 atoms): 3 to 57 s each on 8 vCPUs (AMD EPYC, Intel Xeon).", "CCSD(T) of a molecule or a capped cluster in a triple-zeta basis, with MP2 in a quadruple-zeta one, in the DFT code (14 atoms): 91 s on 16 vCPUs (Intel Xeon)."]}